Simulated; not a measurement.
{"material": "amorphous SiO₂/largely crystalline HfO₂ with an oxide layer of 50% Mg and 50% Sr", "family": "dipole layers between amorphous silica and largely crystalline hafnia", "design": {"dopant": "Mg", "codopant": "Sr", "share": 50}, "added_cations_1e14_per_cm2": {"Mg": 3.63, "Sr": 3.63}, "method": "Learned potentials made this structure. NEP89 quenched the two films, and PET-MAD relaxed them, and then, with every mass set to 25 u, melted the middle of the stack at 5000 K, held it at 3200 K for 4.5 ps, cooled it to 1400 K in 9 ps and then to 100 K, and relaxed it. r²SCAN at 500 eV (PAW, Γ point, dipole correction) then relaxed it for up to 12 steps, towards 0.12 eV/Å. Atoms tagged 0 stayed where the potentials put them, and those tagged 2 moved as one body. The undoped stacks' and crystalline oxides' values were calculated beforehand in the DFT code, with the same PAW files. A threshold shift is the vacuum step of a blank, which is the same stack with a layer of HfO₂, less this stack's.", "check_against_measurements": "This method missed its check: for six elements, differences between mean shifts were 0.32 V off, where 0.25 was allowed and predicting no change gives 0.44. That supports a large change's direction, and not its size. The other quantities are unchecked. Measured with Sr alone, in other stacks: the most negative of five caps of unknown dose (Kirsch et al., Applied Physics Letters, 2008), whose shifts were 0.25 to 0.6 V in size (Sivasubramani et al., VLSI Symposium 2007).", "limits": "There is no silicon channel, gate metal or fixed charge, and the layer was put at the interface by hand. The potentials have no explicit long-range electrostatics. PET-MAD's energies favour large dipoles more than r²SCAN's do, so it probably exaggerates differences between layers. The slab's free faces can set its gap. The melt's height is fixed by an assumed volume for each oxide, which the added thickness mostly repeats.", "note": "This is one small glass. Its step scatters from glass to glass by 0.6 to 1.2 V, depending on the layer, so only the mean of many is a prediction. A state's shares are as the DFT code divides it among the atoms, and another division would give other shares.", "zero_of_the_shifts": "The blank only adds HfO₂ to HfO₂, which should shift nothing, yet its vacuum step lies 0.26 ± 0.05 V from that of the stack with no layer, for an unknown cause. So the zero of these shifts is unsure by about that much, and those from the blank were mostly more negative than the measured ones.", "threshold_shift_of_all_cells_V": {"mean": -0.717, "standard_error": 0.08, "cells": 128, "mean_from_the_stack_with_no_layer": -0.452}, "r2SCAN": {"vacuum_step_hafnia_less_silica_eV": 0.478, "slab_gap_eV": 3.523, "highest_filled_state_shares": {"Si": 0.0, "O": 0.94, "Hf": 0.06, "Mg": 0.0, "Sr": 0.0}, "lowest_empty_state_shares": {"Si": 0.17, "O": 0.69, "Hf": 0.03, "Mg": 0.08, "Sr": 0.02}, "threshold_shift_V": -2.094, "largest_force_left_eV_per_angstrom": 0.237, "dopants": {"Mg": {"effective_coordination_number": 3.7, "oxygen_bond_angstrom": 1.96, "share_of_its_oxygens_on_Si": 0.64, "share_of_its_oxygens_on_Hf": 0.36}, "Sr": {"effective_coordination_number": 5.41, "oxygen_bond_angstrom": 2.544, "share_of_its_oxygens_on_Si": 0.22, "share_of_its_oxygens_on_Hf": 0.78}}, "Si_O_Si_bridges": 43, "oxygens_on_one_Si": 10, "O_O_bonds": 0}, "structure_from_the_learned_potentials": {"cell_angstrom": [10.5, 10.5, 28.0], "elements": "Si O Si O O O O O O Si O O O O Si Si O Si O Si O O O O Si O Si Si O O Si O O Si Si Si O O O Si O Si O O O Si Si Si Si O O O O O O O O O O O Si Si O O Si O O Si O O O O Hf O O O O O O O O O O O Hf Hf Hf O Hf O O O O O Hf Hf O O Hf O Hf O O O Hf O O O O Hf Hf O O Hf O O O O Hf Hf O O Hf Hf O O Hf O O Hf O O O Hf Hf O O O Hf O Hf O Hf O O Mg Sr O O O Mg Mg O Sr O O Sr O Sr Mg", "tags": "1110101011001010111000011000011000001001101011011110011011100010000111001111212221121112122211122121222212112221222121112112111221111221122122221111111111111111", "positions_angstrom": [[6.885, 9.095, 10.614], [10.495, 0.879, 10.173], [3.2, 9.765, 11.165], [9.895, 1.526, 5.956], [8.565, 2.492, 12.266], [2.95, 8.216, 5.234], [3.985, 9.162, 12.42], [3.954, 6.67, 8.659], [0.866, 1.861, 12.738], [0.412, 0.614, 11.73], [7.539, 0.433, 5.188], [5.524, 9.154, 5.159], [1.057, 7.092, 11.831], [8.316, 4.594, 7.6], [6.976, 5.541, 13.319], [4.426, 3.384, 8.482], [3.565, 2.211, 12.607], [7.236, 4.435, 8.819], [1.924, 2.46, 10.195], [0.412, 2.685, 6.499], [1.203, 8.597, 7.145], [1.874, 0.763, 8.123], [1.94, 2.366, 6.083], [7.177, 5.827, 9.669], [8.231, 6.467, 10.693], [10.326, 4.081, 5.934], [7.068, 9.426, 5.629], [8.041, 10.284, 8.229], [0.317, 2.795, 8.128], [5.645, 8.437, 9.784], [2.121, 2.878, 13.135], [9.375, 7.399, 7.179], [2.1, 6.208, 6.728], [9.219, 7.242, 5.562], [4.06, 9.236, 5.888], [2.875, 1.327, 6.933], [2.046, 4.324, 12.399], [3.12, 4.274, 8.153], [8.546, 5.795, 5.237], [7.25, 2.981, 11.594], [6.766, 9.322, 12.182], [1.636, 7.568, 5.955], [7.941, 6.409, 12.294], [5.764, 4.244, 8.129], [7.446, 3.322, 9.983], [4.449, 1.97, 11.246], [8.265, 1.59, 6.064], [4.294, 8.245, 8.915], [0.553, 6.794, 10.374], [4.367, 3.208, 10.133], [7.463, 10.328, 9.722], [0.289, 7.352, 5.029], [3.415, 0.221, 5.89], [9.699, 5.878, 10.384], [3.099, 8.794, 9.87], [9.588, 9.929, 7.893], [9.814, 10.363, 12.674], [4.024, 0.562, 10.606], [5.653, 3.415, 15.516], [7.849, 1.303, 7.643], [10.303, 8.498, 7.943], [2.657, 5.803, 8.203], [1.633, 5.806, 9.504], [7.112, 9.356, 7.261], [8.732, 4.411, 6.056], [4.313, 8.902, 7.44], [8.168, 8.371, 5.028], [1.002, 1.716, 9.162], [1.725, 10.133, 11.729], [0.225, 8.064, 9.436], [4.19, 2.051, 7.579], [7.878, 3.098, 5.563], [4.367, 9.718, 17.466], [7.876, 5.176, 14.651], [0.679, 5.721, 19.338], [0.605, 7.246, 17.288], [0.745, 4.234, 22.971], [9.818, 2.809, 15.286], [4.247, 4.234, 22.971], [0.746, 9.483, 22.972], [9.498, 1.824, 20.962], [7.337, 2.968, 17.784], [2.17, 3.071, 14.726], [7.747, 9.482, 22.971], [4.473, 8.01, 13.944], [4.556, 4.317, 16.891], [6.079, 6.723, 18.747], [4.248, 9.482, 22.972], [2.325, 6.448, 18.39], [5.998, 9.8, 21.152], [5.995, 1.827, 20.962], [9.498, 9.799, 21.151], [8.319, 7.329, 17.155], [5.847, 8.553, 18.17], [0.773, 3.906, 16.042], [2.496, 8.332, 22.542], [4.244, 7.042, 22.909], [9.801, 8.899, 18.816], [9.498, 3.083, 22.544], [5.877, 5.687, 17.097], [4.247, 5.667, 21.441], [7.749, 4.233, 22.972], [7.749, 7.041, 22.912], [4.248, 1.793, 22.919], [9.567, 6.978, 18.736], [2.497, 4.552, 21.153], [4.289, 0.493, 19.285], [4.6, 9.299, 15.432], [9.498, 4.547, 21.149], [5.997, 3.082, 22.545], [9.498, 8.332, 22.543], [7.632, 0.627, 19.306], [0.747, 7.041, 22.916], [4.248, 0.42, 21.446], [2.491, 7.078, 20.958], [4.215, 5.938, 19.204], [0.748, 1.792, 22.918], [2.753, 7.295, 14.195], [7.791, 3.338, 15.88], [9.3, 6.443, 15.629], [2.499, 1.83, 20.964], [4.298, 2.965, 18.32], [0.958, 9.492, 17.836], [2.497, 3.084, 22.546], [2.814, 8.374, 18.045], [2.714, 5.191, 16.86], [2.525, 1.728, 18.719], [5.998, 4.55, 21.154], [5.998, 7.075, 20.96], [6.073, 1.686, 18.764], [7.836, 5.895, 19.36], [0.956, 0.532, 19.267], [5.764, 0.639, 17.08], [7.748, 0.417, 21.444], [0.747, 5.669, 21.442], [0.034, 10.004, 16.258], [9.465, 4.719, 16.919], [7.747, 1.791, 22.914], [0.749, 0.42, 21.445], [1.254, 3.006, 17.833], [7.749, 5.666, 21.442], [9.5, 7.075, 20.96], [5.997, 8.332, 22.542], [2.498, 9.804, 21.155], [0.477, 5.568, 14.87], [9.249, 1.623, 13.822], [0.952, 9.054, 14.265], [7.648, 1.548, 15.022], [9.279, 7.953, 14.354], [2.637, 0.387, 17.227], [1.602, 5.982, 13.351], [2.366, 4.208, 10.516], [5.986, 1.901, 11.731], [8.09, 9.838, 17.187], [6.58, 4.259, 12.417], [5.732, 6.47, 13.722], [5.369, 1.2, 14.581], [8.208, 8.08, 10.495], [9.519, 3.188, 18.961], [8.543, 8.75, 12.776]]}, "structure_after_r2SCAN": {"cell_angstrom": [10.5, 10.5, 28.0], "elements": "Si O Si O O O O O O Si O O O O Si Si O Si O Si O O O O Si O Si Si O O Si O O Si Si Si O O O Si O Si O O O Si Si Si Si O O O O O O O O O O O Si Si O O Si O O Si O O O O Hf O O O O O O O O O O O Hf Hf Hf O Hf O O O O O Hf Hf O O Hf O Hf O O O Hf O O O O Hf Hf O O Hf O O O O Hf Hf O O Hf Hf O O Hf O O Hf O O O Hf Hf O O O Hf O Hf O Hf O O Mg Sr O O O Mg Mg O Sr O O Sr O Sr Mg", "tags": "1110101011001010111000011000011000001001101011011110011011100010000111001111212221121112122211122121222212112221222121112112111221111221122122221111111111111111", "positions_angstrom": [[6.884, 9.042, 10.57], [10.434, 0.887, 10.099], [3.189, 9.817, 11.05], [9.895, 1.526, 5.956], [8.71, 2.324, 12.078], [2.95, 8.216, 5.234], [3.967, 9.269, 12.328], [3.954, 6.67, 8.659], [0.878, 1.84, 12.67], [0.374, 0.624, 11.65], [7.539, 0.433, 5.188], [5.524, 9.154, 5.159], [1.024, 7.059, 11.799], [8.316, 4.594, 7.6], [7.09, 5.408, 13.168], [4.426, 3.384, 8.482], [3.619, 2.049, 12.506], [7.242, 4.391, 8.804], [1.925, 2.426, 10.167], [0.412, 2.685, 6.499], [1.203, 8.597, 7.145], [1.874, 0.763, 8.123], [1.94, 2.366, 6.083], [7.16, 5.764, 9.67], [8.26, 6.439, 10.613], [10.326, 4.081, 5.934], [7.068, 9.426, 5.629], [8.041, 10.284, 8.229], [0.317, 2.795, 8.128], [5.638, 8.401, 9.755], [2.209, 2.778, 13.043], [9.375, 7.399, 7.179], [2.1, 6.208, 6.728], [9.219, 7.242, 5.562], [4.06, 9.236, 5.888], [2.875, 1.327, 6.933], [2.215, 4.223, 12.306], [3.12, 4.274, 8.153], [8.546, 5.795, 5.237], [7.369, 2.83, 11.468], [6.736, 9.181, 12.151], [1.636, 7.568, 5.955], [8.039, 6.362, 12.208], [5.764, 4.244, 8.129], [7.507, 3.209, 9.861], [4.517, 1.902, 11.154], [8.265, 1.59, 6.064], [4.286, 8.236, 8.901], [0.551, 6.775, 10.335], [4.389, 3.197, 10.116], [7.446, 10.312, 9.719], [0.289, 7.352, 5.029], [3.415, 0.221, 5.89], [9.712, 5.853, 10.248], [3.071, 8.77, 9.82], [9.588, 9.929, 7.893], [9.838, 10.302, 12.584], [4.056, 0.549, 10.416], [5.513, 3.067, 15.268], [7.849, 1.303, 7.643], [10.303, 8.498, 7.943], [2.657, 5.803, 8.203], [1.647, 5.795, 9.492], [7.112, 9.356, 7.261], [8.732, 4.411, 6.056], [4.313, 8.902, 7.44], [8.168, 8.371, 5.028], [0.987, 1.704, 9.145], [1.707, 10.168, 11.571], [0.238, 8.07, 9.426], [4.19, 2.051, 7.579], [7.878, 3.098, 5.563], [4.542, 9.371, 17.146], [7.98, 5.004, 14.464], [1.063, 5.53, 18.93], [0.572, 7.186, 16.579], [1.066, 3.777, 22.558], [9.769, 2.726, 15.416], [4.568, 3.778, 22.558], [1.068, 9.027, 22.558], [9.82, 1.368, 20.548], [7.464, 2.675, 17.519], [2.26, 2.893, 14.625], [8.068, 9.026, 22.557], [4.592, 7.864, 13.605], [4.59, 4.014, 16.735], [6.542, 6.295, 18.195], [4.569, 9.026, 22.558], [2.761, 6.232, 18.242], [6.319, 9.344, 20.738], [6.316, 1.37, 20.548], [9.819, 9.343, 20.737], [8.241, 6.926, 16.947], [5.908, 8.097, 17.787], [0.887, 3.793, 15.932], [2.817, 7.876, 22.129], [4.565, 6.586, 22.496], [9.948, 8.477, 18.415], [9.819, 2.626, 22.13], [6.232, 5.065, 16.686], [4.568, 5.211, 21.028], [8.07, 3.777, 22.558], [8.07, 6.585, 22.498], [4.57, 1.336, 22.505], [9.814, 6.487, 18.361], [2.818, 4.095, 20.74], [4.54, 0.072, 18.895], [4.846, 8.992, 15.128], [9.819, 4.09, 20.736], [6.318, 2.626, 22.131], [9.819, 7.875, 22.129], [7.953, 0.287, 18.847], [1.068, 6.584, 22.502], [4.57, -0.036, 21.032], [2.812, 6.622, 20.544], [4.58, 5.457, 18.704], [1.069, 1.336, 22.504], [2.873, 7.183, 13.951], [7.59, 3.215, 15.632], [9.546, 6.33, 15.406], [2.82, 1.374, 20.55], [4.497, 2.563, 18.055], [1.01, 9.179, 17.425], [2.818, 2.628, 22.133], [2.908, 8.105, 17.696], [2.841, 5.025, 16.61], [2.761, 1.343, 18.343], [6.32, 4.094, 20.74], [6.319, 6.619, 20.546], [6.304, 1.297, 18.405], [8.153, 5.426, 18.993], [1.156, 0.162, 18.883], [6.001, 0.253, 16.728], [8.07, -0.039, 21.031], [1.068, 5.213, 21.028], [0.07, 10.02, 15.989], [9.913, 4.837, 16.937], [8.068, 1.335, 22.5], [1.07, -0.037, 21.031], [1.534, 2.691, 17.555], [8.07, 5.21, 21.029], [9.822, 6.619, 20.546], [6.318, 7.876, 22.128], [2.819, 9.347, 20.741], [0.475, 5.234, 14.489], [9.37, 1.625, 13.781], [1.052, 8.956, 14.038], [7.617, 1.518, 14.644], [9.312, 7.936, 14.274], [2.858, 0.075, 16.799], [1.713, 5.861, 13.202], [2.409, 4.162, 10.439], [6.064, 1.785, 11.59], [8.188, 9.382, 16.79], [6.732, 4.131, 12.247], [5.784, 6.27, 13.489], [5.4, 0.883, 14.301], [8.204, 8.047, 10.387], [9.732, 2.203, 18.368], [8.568, 8.736, 12.729]]}, "run_times": ["melt and quench of 2 cells with the learned potential PET-MAD, 64 runs (160 atoms): 1,977 to 6,755 s each on 4 vCPUs (AMD EPYC, Intel Xeon).", "r²SCAN relaxation, 128 runs (160 atoms): 87 to 1,146 s each on 16 vCPUs (AMD EPYC, Intel Xeon).", "HSE06 single point, 4 runs (160 atoms): 406 to 487 s each on 16 vCPUs (AMD EPYC)."]}